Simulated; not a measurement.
{"formula": "YOF", "space_group": "R-3m", "property": "surface energy and band edges", "of": {"face": "(1 0 -1 1)", "termination": "F, with Y at 1.26 Å beneath it as cut"}, "method": {"name": "r²SCAN on a slab, with HSE06 for the band edges that are marked so", "program": "dft", "known_error": "In our tests on ten faces, ionisation energies were on average 0.4 eV off in HSE06 and 0.8 in r²SCAN, and up to 1.1 and 1.7 too low (MgO), and seven faces' affinities 0.3 and 0.4 eV off on average, and up to 0.9 and 1.2; the surface energy is untested."}, "notes": ["The band edges are the crystal's own, and leave out the face's states in the gap.", "The cut isn't flat, but goes round some atoms.", "The cut breaks 16.5 Y–F (2.42 to 2.43 Å) and 8.2 Y–O (2.26 Å) bonds per nm², for the two new faces together.", "The slab is bare and stoichiometric. A learned potential (PET-OMat) chose its cut and starting positions, from which r²SCAN relaxed it, with its middle held. A reconstruction may have been missed.", "The remaining notes are on the crystal's structure and ground state.", "The gap in r²SCAN is typically 20 to 30% too narrow, by our tests."], "structure": {"cell": {"a": 3.797, "c": 18.904}, "sites": [["Y", "6c", 0, 0, 0.2415], ["O", "6c", 0, 0, 0.1213], ["F", "6c", 0, 0, 0.3695]], "relaxed_in": "r²SCAN", "starting_structure": "a measured one from the Crystallography Open Database", "slab": {"atoms": 42, "thickness_A": 22.7, "surface_cell": {"a": 3.8, "b": 6.67, "gamma": 106.5}}}, "values": {"surface_energy_J_per_m2": 1.1, "ionisation_energy_eV": 7.47, "electron_affinity_eV": 1.98, "ionisation_energy_hse06_eV": 8.23, "electron_affinity_hse06_eV": 1.59, "gap_at_face_eV": 5.28, "filled_surface_states_above_valence_top_eV": 0.21, "tensile_surface_stress_averaged_over_directions_N_per_m": 1.4, "outer_atoms_move_out_from_slab_middle_A": {"F": 0.02}}, "ground_state": {"method": "r²SCAN", "program": "dft", "energy_above_hull_meV_per_atom": 0, "magnetic_order": "none"}, "run_times": {"this_property": ["The learned potential PET-OMat, screening and relaxations of candidate slabs, 3 runs (at most 128 atoms): from 40 s (1 face) to 2.4 min (13 faces) on 16 vCPUs (AMD EPYC), summing to 3.8 min.", "r²SCAN relaxation in a fixed cell, 2 runs (25 k-points, cell with vacuum): 15 s (12 atoms, 3 steps) and 49 s (18 atoms, 4 steps) on 4 vCPUs.", "r²SCAN relaxation in a fixed cell, 4 runs (15 k-points, cell with vacuum): from 21 s (30 atoms, 5 steps) to 1.8 min (42 atoms, 6 steps) on 16 vCPUs, summing to 3.4 min.", "r²SCAN single point, 10 runs: from 2 s (6 atoms, 144 k-points) to 76 s (30 atoms, 18 k-points, cell with vacuum) on 4 vCPUs, summing to 3.7 min.", "r²SCAN single point, 2 runs (42 atoms, 18 k-points, cell with vacuum): 21 to 33 s each on 16 vCPUs (Intel Xeon).", "r²SCAN single point with band energies, 3 runs: from 1 s (6 atoms, 108 k-points, bands at 1 k-point) to 26 s (18 atoms, 36 k-points, bands at 16 k-points, cell with vacuum) on 4 vCPUs, summing to 29 s.", "r²SCAN single point with band energies, 2 runs (42 atoms, 18 k-points, cell with vacuum): 68 s (bands at 26 k-points) and 72 s (bands at 32 k-points) on 16 vCPUs (AMD EPYC).", "HSE06 single point with band energies (6 atoms, 64 k-points, bands at 2 k-points): 7 s on 16 vCPUs (AMD EPYC).", "HSE06 single point, 3 runs (cell with vacuum): from 17 s (12 atoms, 16 k-points) to 4.0 min (30 atoms, 8 k-points) on 16 vCPUs, summing to 7.7 min.", "Together these used 5.2 vCPU-hours.", "These runs were for 3 cuts of its faces together."]}}